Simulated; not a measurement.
{"step": "Ta(NH2)Br2* + H* → Ta(NH2)Br* + HBr*", "face": "ε-TaN(10-11)", "about": "Part of a network of reactions for the thermal atomic layer deposition of TaN on itself. The slab was cut from the crystal at rev-vdW-DF2's lattice (a = 5.210, c = 2.913 Å), and is 9.2 Å thick, with its lowest 58% of atoms held and N outermost. In rev-vdW-DF2 it had the lowest surface energy of 12 endings with the film's own formula, of 4 low-index faces that aren't polar, each in its smallest cell. In rev-vdW-DF2's tests of this slab with Cl, CO and an adatom, a finer k-mesh than the energies' moved an energy of adsorption by up to 0.02 eV (0.7%), a wider cell (where the site was the same) by 0.006 eV (0.3%), and more held layers by 0.03 eV (1.1%), where the percentages are of those energies' mean size. Vibrations are taken on a rigid slab, so by the reduced mass the stretch of a bond to one of its N, other than H's, can be a quarter or more too low. The film is taken to be this form of the crystal, though it may grow in another, or be amorphous.", "method": "Plane-wave PAW DFT in our DFT code. rev-vdW-DF2 made the structures and vibrations, from starts that learned potentials proposed, and r²SCAN+rVV10, optB88-vdW and RPBE are single points on those structures. optB88-vdW is close kin to rev-vdW-DF2, so their agreement shows little, and RPBE has no dispersion, so it binds large fragments too weakly. A star marks what is adsorbed. Each fragment is alone in its cell on a clean face, where a film that grows is crowded and rough. Energies are electronic, with no zero-point energy unless they say so. The slab is Ta48N48, with its lowest 56 atoms held, in a cell of 1.12 nm² by 30 Å, with a dipole correction. Its k-mesh is 2×2 shifted for structures and 3×3 shifted for energies, which are extrapolated from a Gaussian smearing of 0.2 eV. Each energy had a search for lower electronic states. rev-vdW-DF2's also tested for a magnet, and the other methods have spin only where it found one. Wavenumbers are with the slab held still, so by the reduced mass the stretch of a bond to one of its atoms is too low, by up to about half where that atom is much the lighter. Reactants and products are each at their lowest found, and apart, from runs that aren't among those timed here. Atoms count as bonded within 1.22 times the sum of their covalent radii plus 0.1 Å, and hollows of different stacking aren't told apart.", "search": "The learned potential PET-MAD began 36 scans and 80 guesses with the bonds half made, and refined the lowest, which it also tried at 24 other places. Another learned potential climbed from 32 copies of the lowest tops. DFT tried 2 of the lowest paths, and a lower one may exist. Moves between sites and conformers are taken to be faster than the step. One calculator jumped between all these structures, which is the likely cause of any warning on its trajectory's energy.", "known_errors": ["Against 15 barriers of small molecules on Ru, Rh, Ir and NiAl, derived from measurements (three are those of functionals that match molecular beams, one of them RPBE), the mean absolute error was 0.41 eV (46% of the mean size) in rev-vdW-DF2, 0.50 (55%) in r²SCAN+rVV10, 0.35 (39%) in optB88-vdW and 0.16 (18%) in RPBE. On average rev-vdW-DF2 put the 7 from the gas 0.56 eV (77%) too low, the 5 splittings on the surface 0.29 eV (31%) too low and the 3 recombinations 0.28 eV (22%) too high. In rev-vdW-DF2, 29 differences between them of over 0.2 eV (0.87 on average) were 58% off, and 86% had the right sign. So rev-vdW-DF2 missed our pass mark (0.2 eV and 25%, with differences under 50% off and 85% right in sign). RPBE met it. Trends between faces are barely tested. No measured case had a halogen, a precursor or a large ligand, or was on Mo or a silicide.", "In all 26 whole reactions that were checked against tabulated enthalpies (of metal halides, carbonyls and RuO₄), all four methods put the way from the gaseous precursor to the film too far uphill, by a mean 1.6 to 1.9 eV a molecule (47% to 57% of the mean size). Their spread doesn't show this error, and how it's shared among the steps is unknown.", "A random 162 steps were searched again on PET-MAD alone, about three times as hard and from another seed. In rev-vdW-DF2 its top was over 0.1 eV lower (about 14% of a typical barrier) in 24, and that much higher in 11. Only 10 of the lower ones were converged saddles that lead to the products, and those were at most 0.5 eV lower.", "As a test of the program alone, VASP made r²SCAN+rVV10 single points on the same structures for 1099 steps of smaller fragments without spin. Its barriers differed from our DFT code's by a mean 0.004 eV (0.6% of their mean size), and by at most 0.03."], "outcome": "On the lowest proposed path DFT found no saddle, and its products relaxed straight back to the reactants. The path may rise further, so the barrier is a lower bound for it. The top is no stationary point: DFT relaxed it with its reacting coordinates held where PET-MAD's path was highest, and with springs on any other bond within the adsorbate that was about to part.", "top_above_the_reactants_eV": {"r²SCAN+rVV10": 3.41, "optB88-vdW": 3.24, "RPBE": 3.11}, "reaction_energy_eV": {"rev-vdW-DF2": 2.12, "r²SCAN+rVV10": 2.32, "optB88-vdW": 2.21, "RPBE": 1.97, "range": "0.35 eV, 16% of their mean size (0.20 eV without RPBE)", "signs": "agree"}, "rates": {"about": "By transition-state theory, at kT/h over the highest in free energy of the top and the two sides, with no tunnelling, diffusion or count of equivalent paths. Where two fragments meet, a constant is per site, and is to be multiplied by both coverages. The adsorbate's atoms vibrate harmonically on a rigid slab, with imaginary modes and those under 50 cm⁻¹ raised to that, which understates the entropy of what is loosely bound.", "°C": [200, 300, 400], "forward": {"rev-vdW-DF2_zero_point_change_to_the_top_eV": -0.08, "rev-vdW-DF2_prefactor_over_the_top_at_300_°C_per_s": "3.9e+13", "log10_rate_constant_per_s": {"rev-vdW-DF2": [-19.3, -13.5, -9.4], "r²SCAN+rVV10": [-22.0, -15.7, -11.3], "optB88-vdW": [-20.1, -14.2, -10.0], "RPBE": [-18.7, -13.0, -9.0], "range": [3.3, 2.7, 2.3], "range_without_RPBE": [2.7, 2.2, 1.9]}}, "backward": {"rev-vdW-DF2_zero_point_change_to_the_top_eV": -0.04, "rev-vdW-DF2_prefactor_over_the_top_at_300_°C_per_s": "1.2e+13", "log10_rate_constant_per_s": {"rev-vdW-DF2": [2.3, 4.2, 5.6], "r²SCAN+rVV10": [1.7, 3.7, 5.2], "optB88-vdW": [2.4, 4.3, 5.7], "RPBE": [1.3, 3.4, 4.8], "range": [1.1, 0.9, 0.9], "range_without_RPBE": [0.7, 0.6, 0.5]}}}, "in_rev-vdW-DF2": {"apart": {"Ta(NH2)Br2*": "Ta to 1 N and 3 Ta; Br to 1 Ta; N to 1 Ta", "H*": "H to 2 Ta", "Ta(NH2)Br*": "Ta to 2 N and 4 Ta; N to 1 Ta", "HBr*": "Br to 1 Ta"}, "along_the_path": {"before": {"eV_against_the_top_on_the_structures_mesh": -2.57, "parting_Ta1–Br2_Å": 2.76, "forming_Br2–H7_Å": 2.69, "bonded": "Ta to 2 N and 4 Ta; Br to 1 Ta (×2); N to 1 Ta; H to 2 Ta"}, "top": {"eV_against_the_top_on_the_structures_mesh": 0.0, "parting_Ta1–Br2_Å": 4.56, "forming_Br2–H7_Å": 1.49, "bonded": "Ta to 2 N and 5 Ta; Br to 1 Ta (×2); N to 1 Ta; H to 1 Ta"}}, "at_the_top": {"bonds_to_the_slab_Å": {"Ta1–N(s)": [2.04, 2.07], "Ta1–Ta(s)": [2.58, 3.02, 3.38, 3.48, 3.55], "Br2–Ta(s)": [3.24], "Br3–Ta(s)": [2.86], "N4–Ta(s)": [2.29], "H7–Ta(s)": [2.25]}, "own_bonds_Å": {"Ta1–Br3": 2.67, "Ta1–N4": 2.19, "N4–H5": 1.02, "N4–H6": 1.03, "Br2–H7": 1.49}, "bader_charge_e": 0.01, "bader_charges_e": {"Ta1": 1.51, "Br2": -0.3, "Br3": -0.62, "N4": -1.3, "H5": 0.37, "H6": 0.37, "H7": -0.03}, "work_function_eV": {"clean": 4.28, "with_it": 4.24}, "d_band_centre_of_the_bonded_atoms_when_clean_eV": 0.92, "largest_move_of_a_slab_atom_Å": 0.21, "wavenumbers_cm-1": "253i 63i 37 47 55 76 89 129 151 189 203 293 456 576 593 669 704 1507 1610 3348 3463", "structure_Å": "Ta1 0.00 0.00 0.93; Br2 4.04 -1.56 2.38; Br3 -2.11 1.15 2.11; N4 1.17 1.79 1.43; H5 2.13 1.76 1.76; H6 0.66 2.46 2.01; H7 4.01 -1.87 0.92; Ta(s) -1.13 -0.30 -1.37; Ta(s) 0.82 -2.88 -0.84; Ta(s) 0.85 2.35 -0.77; N(s) 0.95 0.27 -0.85; Ta(s) 3.05 -0.38 -0.47; Ta(s) -2.28 2.33 -0.49; N(s) -0.69 -1.80 0.18"}}, "notes": ["Another path has a saddle in rev-vdW-DF2, at +0.64 eV from this top."], "run_times": ["a search for a fragment's poses with the learned potential PET-MAD (102 atoms): 582 s on 16 vCPUs (Intel Xeon).", "a search for a step's saddles with the learned potential PET-MAD (103 atoms): 2,585 s on 16 vCPUs (AMD EPYC).", "rev-vdW-DF2 search for a saddle and its ends in our DFT code, with the learned potential PET-MAD choosing the steps (103 atoms): 3,505 s on 16 vCPUs (AMD EPYC).", "rev-vdW-DF2 relaxation of a slab in our DFT code (96 atoms): 72 s on 16 vCPUs (AMD EPYC).", "rev-vdW-DF2 single point on a slab in our DFT code, with a search for lower electronic states, 3 runs (96 to 103 atoms): 60 to 1,637 s each on 16 vCPUs (AMD EPYC, Intel Xeon).", "r²SCAN+rVV10 single point on a slab in our DFT code, with a search for lower electronic states, 2 runs (96 to 103 atoms): 316 to 353 s each on 16 vCPUs (AMD EPYC).", "optB88-vdW single point on a slab in our DFT code, with a search for lower electronic states, 2 runs (96 to 103 atoms): 109 to 140 s each on 16 vCPUs (AMD EPYC).", "RPBE single point on a slab in our DFT code, with a search for lower electronic states, 2 runs (96 to 103 atoms): 107 to 140 s each on 16 vCPUs (AMD EPYC).", "searches for saddles and their ends with a learned potential, and not DFT (103 atoms): 40 s on one shared H100.", "rev-vdW-DF2 force constants of an adsorbate by finite differences in our DFT code, 2 runs (103 atoms): 448 to 1,440 s each on 16 vCPUs (AMD EPYC, Intel Xeon)."]}